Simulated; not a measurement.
{"formula": "Ta2Cr4Zn3C3", "space_group": "C2/c", "property": "altermagnetism and spin splitting", "method": {"name": "r²SCAN", "program": "dft", "known_error": "Its classing of a given order agreed with a second analysis for all 137 antiferromagnets in our tests, so it is as sure as the calculated order and structure."}, "notes": ["The values leave out spin–orbit coupling.", "The remaining notes are on the crystal's structure and ground state.", "r²SCAN puts the magnetic metals Cr, Fe and Co too low in energy beside many of their compounds, so one that has been made can seem unstable, most of all where that element is among its competing phases.", "r²SCAN can give a metal moments that are too large, or that the real one lacks, and can choose the wrong order."], "values": {"is_altermagnet": false, "largest_spin_moment_within_a_sphere_μB": 1.35, "best_other_order_less_best_altermagnet_meV_per_magnetic_atom": -68}, "structure": {"cell": {"a": 8.815, "b": 5.09, "c": 13.03, "beta": 103.06}, "sites": [["Ta", "8f", 0.0464, 0.0831, 0.8922], ["Cr", "8f", 0.1091, 0.4143, 0.0781], ["Cr", "8f", 0.2253, 0.4173, 0.422], ["Zn", "4e", 0, 0.4559, 0.25], ["Zn", "8f", 0.2308, 0.1471, 0.2503], ["C", "4c", 0.25, 0.25, 0], ["C", "8f", 0.0824, 0.2472, 0.4998]], "relaxed_in": "r²SCAN", "starting_structure": "a calculated one from the Open Quantum Materials Database"}, "ground_state": {"method": "r²SCAN", "program": "dft", "energy_above_hull_meV_per_atom": 68, "magnetic_order": "antiferromagnetic"}, "notes_on_the_results": {"notes": ["In the calculated order, spins are opposed in all of the Cr2–Cr2 pairs at 2.61 Å and in all of the Cr1–Cr1 pairs at 2.61 Å. An element's sites are numbered as they come in the structure. The real crystal's pattern can be another.", "It isn't an altermagnet, since an inversion takes one spin's atoms to the other's, which makes the two spins' bands the same at every k-point. Of the orders that were searched, the best altermagnet lies 68 meV per Cr higher. That compares the best order of each sort on the structure and k-points of the search's rougher runs, and so leaves out what each gains by relaxing."]}}